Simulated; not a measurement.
{"formula": "Ca2UO5", "space_group": "P2_1/c", "property": "band gap", "method": {"name": "HSE06, without phonons or spin–orbit coupling, but for the values that name the coupling", "program": "dft", "known_error": "In our three tests on gaps that end in an empty f level, HSE06 without spin–orbit coupling lay 0 to 1.1 eV above the measured optical gap."}, "notes": ["The change that spin–orbit coupling makes to the gap is from HSE06 made self-consistent with it.", "Coordinates of k are in the reciprocal axes of the conventional cell."], "structure": {"cell": {"a": 7.895, "b": 5.453, "c": 11.4, "beta": 108.18}, "sites": [["Ca", "4e", 0.1531, 0.007, 0.3617], ["Ca", "4e", 0.3465, 0.5594, 0.182], ["U", "2a", 0, 0, 0], ["U", "2b", 0.5, 0, 0], ["O", "4e", 0.0531, 0.6715, 0.6733], ["O", "4e", 0.1174, 0.1929, 0.5706], ["O", "4e", 0.2497, 0.6836, 0.5032], ["O", "4e", 0.3788, 0.219, 0.8561], ["O", "4e", 0.4826, 0.7445, 0.8679]], "relaxed_in": "r²SCAN", "starting_structure": "a calculated one from the Materials Project"}, "values": {"band_gap_eV": 4.05, "gap_type": "indirect", "valence_top_at": "zone-boundary point k = (0.5, 0.5, −0.5)", "conduction_bottom_at": "zone-boundary point k = (0, 0.5, 0.5)", "least_direct_gap_eV": 4.1, "least_direct_gap_at": "Γ", "band_gap_with_spin_orbit_eV": 3.76, "gap_type_with_spin_orbit": "direct, or nearly so", "least_direct_gap_with_spin_orbit_eV": 3.76}, "ground_state": {"method": "r²SCAN", "program": "dft", "energy_above_hull_meV_per_atom": 26, "band_gap_eV": 2.37, "band_gap_with_spin_orbit_eV": 2.12, "magnetic_order": "none"}, "run_times": {"this_property": ["HSE06 single point with band energies (32 atoms, 30 k-points, bands at 2 k-points): 3.2 min on 32 vCPUs (AMD EPYC).", "HSE06 single point with band energies (32 atoms, 12 k-points, bands at 2 k-points): 90 s on 16 vCPUs (AMD EPYC).", "HSE06+SOC single point with band energies (32 atoms, 12 k-points, bands at 2 k-points): 17 min on 8 vCPUs (AMD EPYC).", "Together these used 4.3 vCPU-hours."]}}